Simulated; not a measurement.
{"formula": "Y4Zr3O12", "space_group": "P-1", "property": "elastic stiffness", "method": {"name": "r²SCAN, from the stresses under strains of about 1% with the atoms relaxed, at 0 K", "program": "dft", "known_error": "In our tests of r²SCAN on semiconductors and insulators without moments, the bulk modulus was typically 6% from the measured one (167 crystals), and the shear modulus 4%, mostly too high (57)."}, "notes": ["The constants are the independent ones, in Voigt's notation, with x along a and y in the plane of a and b.", "The first three moduli are a polycrystal's, as Hill's means of Reuss's and Voigt's bounds, and they give the sound speeds and the Debye temperature. The hydrostatic bulk modulus is a single crystal's, in the limit of zero pressure. The minimum conductivity is Cahill's estimate of what vibrations alone would carry in the same solid fully disordered, at high temperature, and isn't the crystal's.", "An elastically stable crystal can still have unstable vibrations.", "The remaining notes are on the crystal's structure and ground state.", "The gap in r²SCAN is typically 20 to 30% too narrow, by our tests."], "structure": {"cell": {"a": 6.318, "b": 6.37, "c": 6.552, "alpha": 99.88, "beta": 98.48, "gamma": 99.61}, "sites": [["Y", "2i", 0.3027, 0.1345, 0.6097], ["Y", "2i", 0.3871, 0.6996, 0.8659], ["Zr", "1a", 0, 0, 0], ["Zr", "2i", 0.1518, 0.6025, 0.3301], ["O", "2i", 0.0224, 0.6787, 0.8824], ["O", "2i", 0.0787, 0.9126, 0.3046], ["O", "2i", 0.1716, 0.4303, 0.5747], ["O", "2i", 0.3138, 0.0662, 0.9406], ["O", "2i", 0.4113, 0.8115, 0.5656], ["O", "2i", 0.4137, 0.5837, 0.1795]], "relaxed_in": "r²SCAN", "starting_structure": "a calculated one from the Materials Project"}, "values": {"bulk_modulus_GPa": 169, "shear_modulus_GPa": 81.3, "young_modulus_GPa": 210, "poisson_ratio": 0.29, "elastically_stable": true, "elastic_constants_GPa": {"C11": 276, "C12": 133, "C13": 126, "C22": 295, "C23": 109, "C33": 231, "C44": 87.0, "C55": 87.1, "C66": 97.5, "C14": -8.1, "C15": 1.8, "C16": 1.8, "C24": 7.1, "C25": -7.5, "C26": 2.8, "C34": 18.5, "C35": -4.1, "C36": -7.3, "C45": 1.7, "C46": 1.5, "C56": 6.3}, "density_g_per_cm3": 5.41, "hydrostatic_bulk_modulus_GPa": 167, "bulk_modulus_bounds_GPa": [167, 171], "shear_modulus_bounds_GPa": [79.5, 83.2], "universal_anisotropy_index": 0.26, "bulk_over_shear_modulus": 2.08, "young_moduli_along_x_y_z_GPa": [181, 216, 157], "linear_compressibilities_along_x_y_z_per_TPa": [1.53, 1.7, 2.74], "longitudinal_sound_speed_km_per_s": 7.16, "transverse_sound_speed_km_per_s": 3.88, "mean_sound_speed_km_per_s": 4.33, "debye_temperature_K": 544, "minimum_lattice_thermal_conductivity_W_per_m_K": 1.5}, "ground_state": {"method": "r²SCAN", "program": "dft", "energy_above_hull_meV_per_atom": 0, "magnetic_order": "none"}, "run_times": {"this_property": ["r²SCAN relaxation in a fixed cell for the elastic constants, 13 runs (19 atoms, 96 k-points): from 22 s (2 steps) to 2.0 min (7 steps) on 16 vCPUs, summing to 11 min."]}}